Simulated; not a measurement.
{"material": "amorphous SiO₂/largely crystalline HfO₂ with an oxide layer of 50% Nd and 50% W", "family": "dipole layers between amorphous silica and largely crystalline hafnia", "design": {"dopant": "W", "codopant": "Nd", "share": 50}, "added_cations_1e14_per_cm2": {"Nd": 3.63, "W": 3.63}, "method": "Learned potentials made this structure. NEP89 quenched the two films, and PET-MAD relaxed them, and then, with every mass set to 25 u, melted the middle of the stack at 5000 K, held it at 3200 K for 4.5 ps, cooled it to 1400 K in 9 ps and then to 100 K, and relaxed it. r²SCAN in our DFT code at 500 eV (PAW, Γ point, dipole correction) then relaxed it for up to 12 steps, towards 0.12 eV/Å. Atoms tagged 0 stayed where the potentials put them, and those tagged 2 moved as one body. The undoped stacks' and crystalline oxides' values were calculated beforehand in our DFT code, with the same PAW files. A threshold shift is the vacuum step of a blank, which is the same stack with a layer of HfO₂, less this stack's. The learned potential is poor for open 4f shells, so it melted La in place of Nd, and only the DFT relaxation tells the two apart. There Nd is trivalent, with its 4f electrons held in the core, so their levels are left out of the gap.", "check_against_measurements": "This method missed its check: for six elements, differences between mean shifts were 0.32 V off, where 0.25 was allowed and predicting no change gives 0.44. That supports a large change's direction, and not its size. The other quantities are unchecked. No measured shift was compared for Nd. No measured shift was compared for W.", "limits": "There is no silicon channel, gate metal or fixed charge, and the layer was put at the interface by hand. The potentials have no explicit long-range electrostatics. PET-MAD's energies favour large dipoles more than r²SCAN's do, so it probably exaggerates differences between layers. The slab's free faces can set its gap. The melt's height is fixed by an assumed volume for each oxide, which the added thickness mostly repeats.", "note": "This is one small glass. Its step scatters from glass to glass by 0.6 to 1.2 V, depending on the layer, so only the mean of many is a prediction. A state's shares are as our DFT code divides it among the atoms, and another division would give other shares.", "caution": "Some of these results are doubtful; see the notes after them.", "zero_of_the_shifts": "The blank only adds HfO₂ to HfO₂, which should shift nothing, yet its vacuum step lies 0.26 ± 0.05 V from that of the stack with no layer, for an unknown cause. So the zero of these shifts is unsure by about that much, and those from the blank were mostly more negative than the measured ones.", "threshold_shift_of_all_cells_V": {"mean": -0.322, "standard_error": 0.081, "cells": 128, "mean_from_the_stack_with_no_layer": -0.058}, "r2SCAN": {"vacuum_step_hafnia_less_silica_eV": -1.014, "slab_gap_eV": 3.074, "highest_filled_state_shares": {"O": 0.95, "Si": 0.0, "Hf": 0.04, "W": 0.0, "Nd": 0.0}, "lowest_empty_state_shares": {"O": 0.41, "Si": 0.01, "Hf": 0.02, "W": 0.54, "Nd": 0.03}, "threshold_shift_V": -0.611, "largest_force_left_eV_per_angstrom": 0.119, "dopants": {"Nd": {"effective_coordination_number": 5.17, "oxygen_bond_angstrom": 2.426, "share_of_its_oxygens_on_Si": 0.43, "share_of_its_oxygens_on_Hf": 0.29}, "W": {"effective_coordination_number": 4.38, "oxygen_bond_angstrom": 1.825, "share_of_its_oxygens_on_Si": 0.22, "share_of_its_oxygens_on_Hf": 0.33}}, "Si_O_Si_bridges": 43, "oxygens_on_one_Si": 10, "O_O_bonds": 0}, "structure_from_the_learned_potentials": {"cell_angstrom": [10.5, 10.5, 30.0], "elements": "O Si O O O O O O O O O O O Si Si Si O O Si Si O O O O Si Si O Si Si O Si O Si O O O O Si O Si Si O O O Si O O O O O Si O O O O O O O Si O Si O Si O O Si Si Si Si O O O O Hf O O O Hf O O O Hf O O Hf O O Hf Hf O O Hf O O O O Hf O O O O Hf Hf O Hf O Hf Hf O Hf O O O Hf O O Hf O O Hf O O O Hf Hf O Hf O O O O Hf Hf O O Hf O O O O O Hf O O W O O O W O O Nd W O O O O Nd O Nd O O O O O O O O Nd W", "tags": "10011000111011110011001000001110011011000111110101101001111000011100110012112122211122112221111112212122222121121222112122112111221221122111222111111111111111111111111111", "positions_angstrom": [[7.473, 8.158, 12.301], [8.002, 7.991, 6.004], [7.133, 3.147, 7.374], [7.93, 6.531, 9.364], [1.019, 6.321, 10.504], [8.863, 3.274, 5.467], [6.727, 7.056, 5.617], [1.797, 2.548, 8.453], [9.89, 4.95, 12.001], [4.045, 10.335, 13.312], [1.976, 8.985, 12.456], [3.029, 1.208, 6.539], [9.853, 9.565, 12.414], [1.653, 2.467, 11.83], [9.613, 3.48, 12.636], [3.073, 10.135, 12.054], [7.755, 9.486, 5.342], [6.931, 1.698, 5.118], [3.367, 4.895, 12.202], [0.529, 8.759, 13.182], [6.109, 5.636, 7.75], [7.339, 0.576, 7.478], [0.77, 2.986, 10.543], [2.779, 5.827, 8.355], [5.842, 5.8, 6.162], [6.678, 1.872, 8.245], [9.803, 2.257, 7.922], [6.895, 0.259, 5.919], [4.179, 8.814, 9.435], [0.085, 7.217, 12.911], [0.651, 5.988, 12.054], [10.271, 7.116, 8.135], [10.006, 3.238, 6.604], [1.611, 1.393, 15.792], [7.877, 8.918, 17.408], [5.298, 10.439, 5.921], [6.105, 5.388, 10.536], [8.448, 1.36, 10.654], [10.113, 4.796, 7.05], [2.876, 5.554, 6.755], [8.895, 7.682, 8.793], [7.248, 1.933, 9.727], [8.679, 2.554, 11.707], [4.096, 9.736, 10.801], [8.57, 9.088, 11.541], [10.145, 0.207, 16.859], [8.03, 8.326, 7.588], [2.772, 8.029, 9.546], [1.516, 6.285, 6.17], [3.01, 3.319, 11.958], [0.164, 1.724, 16.39], [4.183, 9.732, 8.087], [7.792, 0.049, 11.379], [0.881, 2.665, 5.955], [4.234, 6.1, 6.032], [9.123, 8.648, 10.071], [0.557, 9.105, 14.757], [2.136, 0.934, 11.679], [2.479, 6.465, 9.794], [3.01, 3.944, 6.562], [10.464, 6.344, 6.711], [6.355, 4.455, 5.347], [4.367, 0.51, 7.125], [0.411, 8.349, 17.417], [9.43, 2.115, 15.353], [6.311, 6.307, 9.237], [2.219, 2.569, 6.874], [7.271, 3.165, 5.762], [0.346, 2.168, 9.195], [5.423, 7.73, 9.373], [9.401, 7.14, 5.705], [5.075, 1.674, 8.027], [7.313, 9.965, 20.804], [9.226, 10.11, 24.454], [4.019, 9.953, 20.902], [0.491, 2.016, 21.192], [5.726, 8.647, 23.061], [9.223, 5.872, 20.762], [2.226, 0.87, 22.874], [2.227, 3.395, 23.063], [7.476, 0.904, 24.83], [7.603, 8.463, 19.473], [4.295, 2.062, 17.492], [9.179, 4.539, 19.075], [7.475, 7.528, 23.351], [3.974, 6.154, 24.822], [6.31, 1.725, 19.074], [3.711, 3.699, 18.894], [2.226, 10.112, 24.456], [3.977, 8.962, 24.882], [9.224, 0.864, 22.872], [5.683, 0.71, 20.771], [7.444, 2.032, 21.275], [9.29, 9.659, 19.396], [4.112, 5.011, 17.282], [9.236, 7.238, 15.813], [7.545, 3.302, 19.646], [3.976, 0.904, 24.826], [2.226, 8.645, 23.064], [3.848, 8.048, 17.364], [5.727, 6.121, 22.869], [2.116, 5.888, 20.751], [3.976, 2.279, 23.355], [9.226, 3.39, 23.066], [5.726, 4.864, 24.451], [7.473, 3.714, 24.881], [3.974, 7.531, 23.353], [0.407, 3.219, 19.46], [7.475, 8.962, 24.878], [3.924, 8.474, 19.505], [4.069, 1.992, 21.158], [0.477, 3.711, 24.881], [7.483, 4.758, 21.053], [5.727, 10.113, 24.454], [9.228, 8.641, 23.063], [0.473, 6.152, 24.831], [9.257, 0.605, 20.792], [3.972, 7.233, 21.195], [9.229, 6.114, 22.87], [2.328, 0.752, 20.7], [2.22, 6.119, 22.872], [3.976, 3.714, 24.881], [9.189, 1.996, 19.368], [0.542, 8.635, 19.542], [0.475, 7.525, 23.356], [0.426, 7.292, 21.197], [5.688, 5.835, 20.707], [2.195, 7.302, 19.327], [0.476, 8.961, 24.882], [7.475, 6.155, 24.822], [5.019, 10.32, 16.044], [2.226, 4.863, 24.454], [7.475, 2.277, 23.356], [0.627, 10.064, 20.985], [1.883, 4.725, 18.864], [0.476, 2.276, 23.355], [5.726, 3.396, 23.06], [7.562, 7.259, 21.167], [7.099, 1.461, 16.589], [2.257, 2.226, 19.285], [5.728, 0.87, 22.874], [9.226, 4.862, 24.455], [0.474, 0.902, 24.826], [9.294, 7.144, 19.158], [3.828, 6.536, 16.368], [3.494, 5.745, 10.816], [2.136, 6.46, 15.83], [0.522, 2.744, 13.011], [7.691, 2.704, 15.131], [4.713, 5.056, 13.031], [1.957, 5.45, 12.851], [2.161, 9.831, 16.346], [5.581, 0.846, 17.416], [9.887, 1.016, 9.949], [3.823, 4.776, 20.636], [6.636, 1.853, 13.976], [5.772, 4.295, 19.242], [6.188, 9.99, 13.758], [8.514, 3.904, 13.793], [6.758, 5.753, 12.583], [6.961, 4.059, 15.908], [8.32, 9.735, 14.908], [2.28, 9.855, 18.996], [5.397, 9.994, 18.733], [4.952, 6.889, 15.075], [5.756, 7.361, 19.319], [0.437, 4.713, 20.959], [0.224, 2.998, 17.385], [0.071, 5.996, 17.217], [9.244, 9.009, 16.235]]}, "structure_after_r2SCAN": {"cell_angstrom": [10.5, 10.5, 30.0], "elements": "O Si O O O O O O O O O O O Si Si Si O O Si Si O O O O Si Si O Si Si O Si O Si O O O O Si O Si Si O O O Si O O O O O Si O O O O O O O Si O Si O Si O O Si Si Si Si O O O O Hf O O O Hf O O O Hf O O Hf O O Hf Hf O O Hf O O O O Hf O O O O Hf Hf O Hf O Hf Hf O Hf O O O Hf O O Hf O O Hf O O O Hf Hf O Hf O O O O Hf Hf O O Hf O O O O O Hf O O W O O O W O O Nd W O O O O Nd O Nd O O O O O O O O Nd W", "tags": "10011000111011110011001000001110011011000111110101101001111000011100110012112122211122112221111112212122222121121222112122112111221221122111222111111111111111111111111111", "positions_angstrom": [[7.582, 8.188, 12.307], [8.002, 7.991, 6.004], [7.133, 3.147, 7.374], [7.974, 6.492, 9.33], [1.081, 6.391, 10.433], [8.863, 3.274, 5.467], [6.727, 7.056, 5.617], [1.797, 2.548, 8.453], [9.954, 4.994, 11.805], [4.06, 10.124, 13.415], [2.077, 8.927, 12.18], [3.029, 1.208, 6.539], [9.984, 9.66, 12.262], [1.757, 2.472, 11.867], [9.693, 3.549, 12.469], [3.203, 10.099, 12.052], [7.755, 9.486, 5.342], [6.931, 1.698, 5.118], [3.375, 4.965, 12.254], [0.664, 8.81, 12.962], [6.109, 5.636, 7.75], [7.339, 0.576, 7.478], [0.849, 2.893, 10.555], [2.779, 5.827, 8.355], [5.842, 5.8, 6.162], [6.678, 1.872, 8.245], [9.803, 2.257, 7.922], [6.895, 0.259, 5.919], [4.28, 8.838, 9.439], [0.097, 7.297, 12.774], [0.676, 6.046, 11.957], [10.271, 7.116, 8.135], [10.006, 3.238, 6.604], [1.975, 1.51, 15.26], [8.436, 9.083, 17.205], [5.298, 10.439, 5.921], [6.13, 5.489, 10.604], [8.475, 1.347, 10.611], [10.113, 4.796, 7.05], [2.876, 5.554, 6.755], [8.895, 7.682, 8.793], [7.249, 1.923, 9.724], [8.777, 2.555, 11.613], [4.26, 9.77, 10.809], [8.649, 9.122, 11.511], [10.604, 0.37, 16.515], [8.03, 8.326, 7.588], [2.888, 8.046, 9.552], [1.516, 6.285, 6.17], [3.081, 3.378, 12.002], [0.615, 1.883, 16.029], [4.183, 9.732, 8.087], [7.822, 0.052, 11.367], [0.881, 2.665, 5.955], [4.234, 6.1, 6.032], [9.136, 8.658, 10.041], [0.849, 9.244, 14.498], [2.304, 0.952, 11.778], [2.56, 6.494, 9.789], [3.01, 3.944, 6.562], [10.464, 6.344, 6.711], [6.355, 4.455, 5.347], [4.367, 0.51, 7.125], [1.068, 8.604, 17.116], [9.759, 2.393, 15.204], [6.351, 6.313, 9.248], [2.219, 2.569, 6.874], [7.271, 3.165, 5.762], [0.36, 2.144, 9.189], [5.527, 7.776, 9.343], [9.401, 7.14, 5.705], [5.075, 1.674, 8.027], [7.971, 10.201, 20.503], [9.911, 10.327, 24.141], [4.654, 10.159, 20.619], [1.146, 2.25, 20.853], [6.411, 8.863, 22.748], [9.91, 6.076, 20.452], [2.911, 1.086, 22.561], [2.912, 3.612, 22.75], [8.162, 1.12, 24.517], [8.298, 8.687, 19.219], [4.899, 2.398, 17.163], [9.862, 4.773, 18.735], [8.16, 7.745, 23.038], [4.659, 6.371, 24.509], [6.851, 1.998, 18.796], [4.355, 4.02, 18.472], [2.911, 10.328, 24.143], [4.662, 9.179, 24.569], [9.909, 1.081, 22.558], [6.33, 0.931, 20.486], [8.112, 2.266, 20.949], [9.966, 9.891, 19.119], [4.746, 5.375, 16.818], [9.785, 7.371, 15.672], [8.181, 3.536, 19.308], [4.661, 1.121, 24.513], [2.911, 8.861, 22.75], [4.553, 8.252, 16.998], [6.412, 6.337, 22.556], [2.783, 6.13, 20.435], [4.661, 2.496, 23.042], [9.911, 3.606, 22.753], [6.411, 5.08, 24.138], [8.158, 3.931, 24.568], [4.66, 7.747, 23.04], [1.07, 3.43, 19.102], [8.16, 9.179, 24.564], [4.576, 8.707, 19.197], [4.741, 2.197, 20.904], [1.162, 3.928, 24.568], [8.149, 4.976, 20.71], [6.412, 10.33, 24.141], [9.913, 8.858, 22.75], [1.158, 6.369, 24.518], [9.918, 0.856, 20.479], [4.628, 7.448, 20.878], [9.914, 6.33, 22.557], [3.003, 0.999, 20.387], [2.905, 6.335, 22.559], [4.662, 3.93, 24.567], [9.822, 2.23, 19.044], [1.229, 8.9, 19.232], [1.16, 7.741, 23.043], [1.12, 7.526, 20.889], [6.349, 6.068, 20.378], [2.858, 7.536, 18.984], [1.162, 9.178, 24.569], [8.16, 6.372, 24.509], [5.372, 10.553, 15.855], [2.911, 5.079, 24.141], [8.16, 2.493, 23.043], [1.316, 10.311, 20.676], [2.51, 4.998, 18.451], [1.161, 2.493, 23.042], [6.411, 3.613, 22.747], [8.257, 7.46, 20.868], [7.668, 1.42, 16.404], [2.972, 2.537, 19.023], [6.414, 1.087, 22.561], [9.911, 5.078, 24.141], [1.159, 1.118, 24.513], [10.025, 7.368, 18.866], [4.519, 6.874, 15.875], [3.532, 5.756, 10.836], [2.816, 6.915, 15.415], [0.58, 2.843, 12.969], [7.958, 2.727, 14.921], [4.639, 5.235, 13.188], [1.926, 5.501, 12.826], [2.64, 10.004, 15.886], [6.078, 1.062, 17.185], [9.902, 0.97, 9.897], [4.473, 5.011, 20.258], [6.915, 1.725, 13.879], [6.432, 4.601, 18.867], [6.364, 9.883, 13.708], [8.559, 4.018, 13.585], [6.73, 5.902, 12.677], [7.116, 3.97, 15.76], [8.617, 9.744, 14.68], [2.953, 10.114, 18.653], [5.98, 10.234, 18.487], [5.712, 7.367, 14.574], [6.421, 7.622, 19.042], [1.13, 4.938, 20.617], [0.899, 3.076, 17.077], [0.798, 6.314, 17.034], [9.726, 9.172, 15.937]]}, "notes_on_the_results": {"known_limit": "Where our DFT code holds a lanthanide's 4f shell in the core, it uses pslibrary's PAW files with an added f projector. That projector was set by agreement with VASP, so a repeat in VASP isn't wholly independent. "}, "run_times": ["melt and quench of 2 cells with the learned potential PET-MAD, 64 runs (170 atoms): 2,180 to 5,684 s each on 4 vCPUs (AMD EPYC, Intel Xeon).", "r²SCAN relaxation in our DFT code, 128 runs (170 atoms): 143 to 1,262 s each on 16 vCPUs (AMD EPYC, Intel Xeon).", "HSE06 single point in our DFT code, 4 runs (170 atoms): 430 to 771 s each on 16 vCPUs (AMD EPYC, Intel Xeon)."]}